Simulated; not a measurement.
{"formula": "BaPdCl6", "space_group": "C2/c", "property": "relaxed structure and formation energy", "method": {"name": "r²SCAN+rVV10", "program": "dft"}, "notes": ["A learned potential took the relaxation's first steps, and DFT finished it. No distortion of lower symmetry was looked for, except any that an order of spins or orbitals brings, so the crystal may be unstable against one.", "The hull is built from a list of measured and predicted phases of these elements, in the same method. Most of those were relaxed by a learned potential and then loosely by DFT, which in a few left the potential's cell as it was.", "In our tests the cohesive energies of 22 transition metals missed by 0.4 eV per atom on average, and a compound carries its elements' errors in proportion.", "A label such as Cl1 counts that element's sites, in the structure's order.", "The formation energy is relative to bcc Ba, fcc Pd (ferromagnetic in r²SCAN+rVV10, unlike the real metal; the moments lower that metal by about 10 meV per Pd atom) and Cl₂ molecules.", "In our tests on compounds of Rh, Ir, Pd, Pt or Au with oxygen or a halogen, the gap in r²SCAN+rVV10 was typically 30 to 50% narrower than HSE06's, which may itself be too wide."], "caution": "Some of these results are doubtful; see the notes after them.", "structure": {"cell": {"a": 9.54, "b": 8.677, "c": 10.268, "beta": 90.91}, "sites": [["Ba", "4e", 0, 0.5274, 0.25], ["Pd", "4c", 0.25, 0.25, 0], ["Cl", "8f", 0.0162, 0.1958, 0.9501], ["Cl", "8f", 0.1987, 0.4878, 0.5028], ["Cl", "8f", 0.2043, 0.2288, 0.222]], "relaxed_in": "r²SCAN+rVV10", "before_relaxation": {"source": "a guess, made by putting other elements into another crystal's structure, and relaxing or resizing it with learned potentials", "space_group": "C2/c", "cell": {"a": 9.574, "b": 8.927, "c": 10.426, "beta": 90.41}, "sites": [["Ba", "4e", 0, 0.5387, 0.25], ["Pd", "4c", 0.25, 0.25, 0], ["Cl", "8f", 0.0152, 0.2001, 0.9572], ["Cl", "8f", 0.1984, 0.4948, 0.4988], ["Cl", "8f", 0.209, 0.2409, 0.2205]]}}, "values": {"formation_energy_eV_per_atom": -1.541, "energy_above_hull_meV_per_atom": 0, "cohesive_energy_eV_per_atom": 3.36, "band_gap_eV": 1.44, "gap_is_direct": false, "least_direct_gap_eV": 1.52, "density_g_per_cm3": 3.57, "volume_Å3_per_atom": 26.56, "magnetic_order": "none", "dimensions_of_bonding": 3, "is_polar": false, "nearest_neighbours_Å": {"Pd–Cl": 2.33, "Ba–Cl": 3.16}, "neighbours": {"Ba": "10 Cl at 3.16 to 3.33 Å", "Pd": "6 Cl at 2.33 Å [PdCl₆ octahedron]", "Cl1": "1 Pd at 2.33 Å and 1 Ba at 3.16 Å", "Cl2": "1 Pd at 2.33 Å and 2 Ba at 3.20 and 3.21 Å", "Cl3": "1 Pd at 2.33 Å and 2 Ba at 3.26 and 3.33 Å"}, "shortest_distances_of_other_pairs_Å": {"Ba–Pd": 3.98}, "lowest_mixture_of_other_formulas": [{"formula": "PdCl3", "space_group": "C2/c", "share_of_atoms": 0.5, "formation_energy_eV_per_atom": -0.661, "structure_is_by_analogy": true}, {"formula": "BaCl2", "space_group": "Pnma", "share_of_atoms": 0.375, "formation_energy_eV_per_atom": -3.03, "structure_is_from": "the Materials Project"}, {"formula": "Cl2", "space_group": "Cmce", "share_of_atoms": 0.125, "formation_energy_eV_per_atom": -0.207, "structure_is_from": "the Materials Project"}], "energy_above_that_mixture_meV_per_atom": -49}, "notes_on_the_results": {"notes": ["Through its 10 Cl, Ba shares faces with 2 Pd, edges with 2 Ba and 2 Pd, and corners with 4 Ba. Through its 6 Cl, Pd shares faces with 2 Ba, and edges with 2 Ba.", "Learned potentials relaxed some other structures of this formula and put them higher, and DFT didn't calculate them, so one may still be lower.", "No moments survive from a start with parallel spins.", "The band gap is indirect, from a point near k = (0.61, 0.28, 0.44) to the zone-boundary point k = (1, 0, 0). The least direct gap lies at the zone-boundary point k = (1, 0, 0). Here k is in the reciprocal axes of the conventional cell."], "on_the_method": {"known_error": "On compounds with a large volume per atom in our tests, it missed measured formation enthalpies by 0.06 eV per atom and volumes by 1.7% on average. Its competing phases and elements may have used any of our builds. Put on one zero, their energies agreed within 0.13 meV per atom in nine of ten, but about one magnetic run in fifty ended in another state."}}, "run_times": {"relaxation_and_ground_state": ["The learned potential PET-MAD, first guess at the structure, which DFT may not use (16 atoms): 12 s on 4 vCPUs (AMD EPYC).", "r²SCAN+rVV10 single point, 2 runs (16 atoms): 6 s (24 k-points, spin-polarised) and 6 s (100 k-points) on 16 vCPUs (AMD EPYC).", "r²SCAN+rVV10 relaxation (16 atoms, 24 k-points, 5 steps): 7 s on 16 vCPUs (AMD EPYC).", "r²SCAN+rVV10 single point with band energies, 3 runs (16 atoms, 24 k-points): from 6 s (bands at 32 k-points) to 12 s (bands at 17 k-points) on 16 vCPUs, summing to 25 s.", "Together these used 13 vCPU-minutes."]}}